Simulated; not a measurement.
{"formula": "Be2Sn2AsP3", "space_group": "C2", "property": "spontaneous polarisation and its reversal", "method": {"name": "r²SCAN, with a search for a non-polar structure from which the Berry phase could be followed, at 0 K", "program": "The DFT code, with our own scripts for that search", "known_error": "The error of these figures isn't known, since our tests against measurement counted no such run."}, "notes": ["Of six far references that were found, DFT was given only the two that a learned potential, PET-OMat, chose after relaxing each itself. No value here is the potential's.", "References were sought only in the crystal's primitive cell. An antipolar order that needs a larger cell wasn't tried, and could lie far lower, even below the crystal.", "The search can miss a real ferroelectric, as in our tests it did NaNO₂, which reverses by turning its groups.", "The values leave out spin–orbit coupling."], "caution": "Some of these results are doubtful; see the notes after them.", "values": {"spontaneous_polarisation_μC_per_cm2": null, "switching_barrier_upper_bound_meV_per_atom": null, "polar_well_depth_upper_bound_meV_per_atom": null, "ideal_switching_field_upper_bound_MV_per_cm": null}, "structure": {"cell": {"a": 12.241, "b": 5.459, "c": 5.459, "beta": 116.31}, "sites": [["Be", "4c", 0.1285, 0, 0.3872], ["Sn", "4c", 0.1259, 0.5118, 0.872], ["As", "2a", 0, 0.2001, 0], ["P", "2b", 0, 0.8081, 0.5], ["P", "4c", 0.2499, 0.2562, 0.7005]], "relaxed_in": "r²SCAN", "starting_structure": "a calculated one from the Open Quantum Materials Database"}, "ground_state": {"method": "r²SCAN", "program": "dft", "energy_above_hull_meV_per_atom": 6, "magnetic_order": "none"}, "notes_on_the_results": {"notes": ["This run failed a check, so its figures are only in these notes, as calculated, and aren't given as values. The non-polar structure that was found is so distant that, without a firm path to it, it says little of the polar well.", "No polarisation or barrier is given. The reference is a non-polar structure halfway to the reversed crystal, but it has no gap, or one under 0.15 eV, in r²SCAN (whose gaps are usually too narrow). Each atom is taken straight to a nearby place of its kind in the reversed copy, so routes on which a group turns far, and most on which layers slide, aren't tried.", "Relaxed with its symmetry held, the reference has space group C222, and came out 416 meV per atom above the crystal.", "With its own axes and origin, it has a = 4.498 Å, b = 13.366 Å and c = 5.747 Å, with Be at 4g (0, 0.3459, 0), Sn at 4h (0, 0.1304, 0.5), As at 2c (0.5, 0, 0.5), P at 2b (0, 0.5, 0) and P at 4k (0.25, 0.25, 0.215).", "Another reference, in space group C2/m, lies 557 meV per atom above the crystal. It gives no polarisation, since it has no gap, or one under 0.15 eV, in r²SCAN (whose gaps are usually too narrow).", "The reference lies so high that it says little of how firmly the crystal is polar, and no depth is given for the polar well.", "The search found only far references, which take a large shear, or a shift of over 1.2 Å for some atom or 0.56 Å as a root mean square. A real crystal may well not switch by so long a route.", "The remaining notes are on the crystal's structure and ground state.", "At its size, the gap in r²SCAN is typically 20 to 40% too narrow, by our tests, and can be under half the real one."]}, "run_times": {"this_property": ["The learned potential PET-OMat, screening of polarisation-switching paths (8 atoms, 6 paths): 22 s on 4 vCPUs (AMD EPYC).", "r²SCAN relaxation, 2 runs (8 atoms): 9 s (75 k-points, 9 steps) and 13 s (60 k-points, 15 steps) on 4 vCPUs (AMD EPYC).", "r²SCAN relaxation, 4 runs (8 atoms): from 12 s (243 k-points, 9 steps) to 38 s (540 k-points, 8 steps) on 16 vCPUs, summing to 80 s.", "r²SCAN single point (8 atoms, 540 k-points): 10 s on 4 vCPUs (AMD EPYC).", "r²SCAN single point (8 atoms, 540 k-points): 7 s on 16 vCPUs (Intel Xeon).", "Together these used 27 vCPU-minutes."]}}